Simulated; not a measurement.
{"formula": "Y3Rh9Ga3Si2", "space_group": "P-62m", "property": "electric field gradients and quadrupole couplings", "method": {"name": "r²SCAN", "program": "dft", "known_error": "In our tests on 74 crystals, 83 quadrupole couplings of various elements lay typically 10% from the measured ones, and within 25% four times in five, though small ones can be far off."}, "notes": ["The gradients are for atoms at rest. Vzz is the tensor's principal value of largest size. A coupling is the size of eQVzz/h, for the isotope's tabulated quadrupole moment Q (Stone, IAEA, INDC(NDS)-0833, 2021). A site's number counts its element's sites in the structure's order."], "caution": "Some of these results are doubtful; see the notes after them.", "values": {"sites": {"Y": {"Vzz_1e21_V_per_m2": 6.06, "asymmetry": 0.22}, "Rh1": {"Vzz_1e21_V_per_m2": -3.06, "asymmetry": 0.58}, "Rh2": {"Vzz_1e21_V_per_m2": 4.3, "asymmetry": 0.12}, "Ga": {"Vzz_1e21_V_per_m2": 2.62, "asymmetry": 0.16, "Vzz_axis": "along c", "isotope": "69Ga", "quadrupole_coupling_size_MHz": 10.8, "highest_NQR_line_MHz": 5.44}, "Si": {"Vzz_1e21_V_per_m2": -1.26, "asymmetry": 0.0}}}, "structure": {"cell": {"a": 9.693, "c": 3.281}, "sites": [["Y", "3f", 0.3965, 0, 0], ["Rh", "3g", 0.1623, 0, 0.5], ["Rh", "6k", 0.178, 0.7028, 0.5], ["Ga", "3f", 0.7663, 0, 0], ["Si", "2c", "1/3", "2/3", 0]], "relaxed_in": "r²SCAN", "starting_structure": "a guess, made by putting other elements into another crystal's structure, and relaxing or resizing it with learned potentials"}, "ground_state": {"method": "r²SCAN", "program": "dft", "energy_above_hull_meV_per_atom": 0, "magnetic_order": "none"}, "notes_on_the_results": {"notes": ["By Löwdin's projections, Ga's p orbital along the axis of Vzz holds 0.70 electrons, and the two across it 0.81 each on average. These counts move charge from anions to cations, so they compare only between sites with like neighbours, and to about 0.03 electron. In our tests an imbalance of under 0.2 electron followed the gradient poorly.", "At Y, Rh1, Rh2 and Si, a coarser mesh of k-points may change the gradient by up to a quarter, or by 0.04 × 10²¹ V/m² where it is small."]}, "run_times": {"this_property": ["r²SCAN single point with electric field gradients (17 atoms, 931 k-points): 29 s on 16 vCPUs (AMD EPYC).", "r²SCAN single point with electric field gradients (17 atoms, 375 k-points): 47 s on 4 vCPUs (AMD EPYC).", "r²SCAN single point (17 atoms, 375 k-points): 63 s on 4 vCPUs (AMD EPYC).", "Together these used 15 vCPU-minutes."]}}